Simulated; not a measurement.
{"formula": "WO2F2", "space_group": "Pmc2_1", "property": "spin–orbit splittings at the band edges", "method": {"name": "r²SCAN with spin–orbit coupling", "program": "dft", "known_error": "In our tests on 11 semiconductors with no atom heavier than tellurium, r²SCAN's split-off energies were typically 5% under the measured ones (in Carrier and Wei, arXiv:cond-mat/0403409), while its gaps are usually too narrow, and its spin splittings have had only one test against measurement (Sakano et al., arXiv:1205.3005)."}, "notes": ["The bands, and so the gap, were made self-consistent with spin–orbit coupling, with no atom moved.", "The ground state's gap with the coupling is from another run, whose band edges were sought in another way.", "Coordinates of k are in the reciprocal axes of the conventional cell.", "The remaining notes are on the crystal's structure and ground state.", "The gap in r²SCAN+rVV10 is typically 20 to 30% too narrow, by our tests."], "structure": {"cell": {"a": 6.459, "b": 3.878, "c": 7.67}, "sites": [["W", "2a", 0, 0.0539, 0], ["O", "2a", 0, 0.0052, 0.2284], ["O", "2a", 0, 0.496, 0.481], ["F", "4c", 0.2798, 0.0186, 0.4654]], "relaxed_in": "r²SCAN+rVV10", "starting_structure": "a calculated one from the Materials Project"}, "values": {"r²SCAN_gap_without_the_coupling_eV": 2.86, "r²SCAN_gap_with_the_coupling_eV": 2.77, "valence_top_at": "near k = (0.42, 0.5, 0)", "conduction_bottom_at": "near k = (0.44, 0.06, 0)", "valence_spin_splitting_meV": 0, "valence_spin_splitting_coefficient_α_eV_Å": "under 0.05", "conduction_spin_splitting_meV": 120, "conduction_spin_splitting_coefficient_α_eV_Å": 0.74}, "ground_state": {"method": "r²SCAN+rVV10", "program": "dft", "energy_above_hull_meV_per_atom": 60, "magnetic_order": "none"}, "notes_on_the_results": {"notes": ["Without the coupling, neither edge is a threefold level that lies clear of the other bands, so no split-off energy is given.", "Spins at the valence edge: the band's two branches lie within 1 meV of each other. Near the zone-boundary point k = (0.5, 0.5, 0) they have no splitting that is linear in k, or one with a coefficient under 0.05 eV Å. The fit gives about 0.010, which is too small to be resolved here.", "Spins at the conduction edge: the band's two branches lie 125 meV apart. The edge lies 0.105 Å⁻¹ from the zone-boundary point k = (0.5, 0, 0), where time reversal makes them meet, and 38 meV lower than the band there. Near that point they part by 2αk, with a linear coefficient α of 0.74 eV Å along [0 1 0] and next to nothing across it. The spins keep mostly to one axis, along [1 0 0]. Their component along it makes up 100% of their squared length, with each direction of k weighted by its splitting squared. Rashba's pattern makes up 51% of the spins' squared length, with the same weights.", "The remaining notes are on the crystal's structure and ground state.", "The crystal lies 60 meV per atom above another structure of this formula, one from the Materials Project in space group Cmcm."]}, "run_times": {"this_property": ["r²SCAN single point, 2 runs (10 atoms): 7 s (54 k-points) and 16 s (200 k-points) on 4 vCPUs (Intel Xeon 6975P-C).", "r²SCAN single point with band energies, 3 runs (10 atoms, 54 k-points): from 5 s (bands at 10 k-points) to 20 s (bands at 87 k-points) on 4 vCPUs, summing to 41 s.", "r²SCAN+SOC single point with band energies (10 atoms, 54 k-points, with a search for the band edges over many further k-points): 24 s on 16 vCPUs (AMD EPYC).", "Together these used 11 vCPU-minutes."]}}